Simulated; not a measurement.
{"formula": "Sr6GaAl2", "space_group": "Immm", "property": "plasma frequency and Fermi velocity", "method": {"name": "r²SCAN", "program": "The DFT code and BoltzTraP2 26.3.1", "known_error": "In our tests on 28 metals, its plasma frequencies missed the measured ones by 13% in the median and were mostly too high, most of all in the magnets Fe and FeSn, at 1.7 and 2.6 times the measured."}, "notes": ["BoltzTraP2 interpolated the bands from 1000 irreducible k-points. The sums over the Fermi surface are at 300 K, without spin–orbit coupling. The plasma frequency is Drude's, unscreened. All electrons are taken to have one mean free path λ, which isn't calculated. Correlations that make electrons heavier are left out.", "These are the figures of the magnetic order that is given, and can change much with that order."], "caution": "The crystal's structure or ground state is in some doubt; see the notes after the results.", "values": {"plasma_frequency_eV": 1.76, "rms_fermi_velocity_1e5_m_per_s": 2.47, "resistivity_times_mean_free_path_1e-16_ohm_m2": 45.5, "lowest_plasma_frequency_eV": 1.05, "highest_plasma_frequency_eV": 2.18, "resistivity_times_mean_free_path_along_best_axis_1e-16_ohm_m2": 35.2, "resistivity_times_mean_free_path_along_worst_axis_1e-16_ohm_m2": 95.3, "spin_polarisation_of_current_percent": 5}, "structure": {"cell": {"a": 11.056, "b": 10.932, "c": 11.435}, "sites": [["Sr", "8l", 0, 0.195, 0.2524], ["Sr", "8m", 0.29, 0, 0.3308], ["Sr", "8n", 0.2615, 0.1755, 0], ["Ga", "2a", 0, 0, 0], ["Ga", "2c", 0.5, 0.5, 0], ["Al", "4g", 0, 0.3678, 0], ["Al", "4j", 0.5, 0, 0.1132]], "relaxed_in": "r²SCAN", "starting_structure": "a calculated one from the Alexandria database"}, "ground_state": {"method": "r²SCAN", "program": "dft", "energy_above_hull_meV_per_atom": 86, "magnetic_order": "ferromagnetic", "kind_of_order_is_decided_in_this_method": false}, "notes_on_the_results": {"notes": ["The plasma frequency is 2.18 eV along b, 1.87 along c and 1.05 along a, with a root mean square of 1.76.", "The resistivity times λ is 35.2 × 10⁻¹⁶ Ω m² along b, 37.0 along c and 95.3 along a, with a harmonic mean of 45.5.", "The mean plasma frequency is 1.28 eV for the majority spin and 1.21 eV for the minority spin, which add in squares. In these sums the two spins have 0.41 and 0.34 states per eV and atom, with root-mean-square velocities of 2.42 and 2.53 × 10⁵ m/s. With one relaxation time, the current's spin polarisation is 5%, in favour of the majority spin.", "The remaining notes are on the crystal's structure and ground state.", "The crystal's relaxation moved far from the starting structure.", "DFT often gives a metal weak moments that the real one lacks, so this one's may not be real."]}, "run_times": {"this_property": ["r²SCAN single point with band energies, 10 runs (18 atoms, 5×5×5 k-mesh, spin-polarised): from 72 s to 4.7 min (both of those: bands at 320 k-points) on 16 vCPUs, summing to 26 min.", "BoltzTraP2, band interpolation and Boltzmann transport, 5 runs (18 atoms): from 5 s (20 bands, 25 irreducible k-points) to 14 s (22 bands, 1,000 irreducible k-points) on 4 vCPUs (AMD EPYC), summing to 36 s.", "Together these used 7.0 vCPU-hours."]}}